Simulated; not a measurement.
{"formula": "GdAgZnP2", "space_group": "P3m1", "property": "effective masses", "method": {"name": "r²SCAN without spin–orbit coupling or phonons, as the bare bands' conductivity masses, averaged over each edge's carriers at 300 K", "program": "The DFT code and BoltzTraP2 26.3.1", "known_error": "We have no test on magnets, whose masses depend strongly on the functional."}, "notes": ["A carrier's mass is the harmonic mean over directions.", "The distance to the next band is the least at one k-point, among the states within 0.1 eV of the edge.", "The masses are averaged over magnetic domains.", "Spin–orbit coupling on its heavy atoms can change the masses markedly.", "The moments are held in their order, which a real crystal may have lost at 300 K. Another order, even of nearly the same energy, can halve or double a heavy mass.", "The magnetic cell is 4 times as large as the crystal's primitive cell. That folds the bands, so the next band can be the same one, brought from another wavevector.", "The remaining notes are on the crystal's structure and ground state.", "r²SCAN can choose the wrong magnetic order, or give one to a crystal that really has none."], "values": {"electron_mass_mₑ": 0.51, "electron_masses_by_direction_mₑ": {"in the ab plane": 0.53, "along c": 0.48}, "electron_density_of_states_mass_mₑ": 1.2, "effective_density_of_conduction_states_at_300_K_per_cm3": 3.5e+19, "distance_to_the_next_conduction_band_of_its_spin_eV": 0.0, "hole_mass_mₑ": 0.33, "hole_masses_by_direction_mₑ": {"in the ab plane": 0.27, "along c": 0.68}, "hole_density_of_states_mass_mₑ": 0.66, "effective_density_of_valence_states_at_300_K_per_cm3": 1.3e+19, "distance_to_the_next_valence_band_of_its_spin_eV": 0.0}, "structure": {"cell": {"a": 4.102, "c": 6.712}, "sites": [["Gd", "1a", 0, 0, 0], ["Ag", "1b", "1/3", "2/3", 0.355], ["Zn", "1c", "2/3", "1/3", 0.6111], ["P", "1b", "1/3", "2/3", 0.7401], ["P", "1c", "2/3", "1/3", 0.2277]], "relaxed_in": "r²SCAN", "starting_structure": "a calculated one, made by putting other elements into a structure from the Materials Project or the Crystallography Open Database and relaxing it with the learned potential PET-OMat"}, "ground_state": {"method": "r²SCAN", "program": "dft", "energy_above_hull_meV_per_atom": 55, "magnetic_order": "antiferromagnetic"}, "notes_on_the_results": {"notes": ["Two bands of one spin meet at the conduction bottom, to within 5 meV.", "Two bands of one spin meet at the valence top, to within 5 meV.", "The remaining notes are on the crystal's structure and ground state.", "At its size, the gap in r²SCAN is typically 20 to 40% too narrow, by our tests, and can be under half the real one."]}, "run_times": {"this_property": ["r²SCAN single point with band energies, 6 runs (20 atoms, 144 k-points, spin-polarised): from 87 s (bands at 39 k-points) to 7.1 min (bands at 320 k-points) on 16 vCPUs (Intel Xeon), summing to 27 min.", "BoltzTraP2, band interpolation and Boltzmann transport (20 atoms, 14 bands, 793 irreducible k-points): 28 s on 4 vCPUs (AMD EPYC).", "Together these used 7.3 vCPU-hours."]}}